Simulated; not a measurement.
{"formula": "Zr2Se", "space_group": "Pnnm", "property": "surface energy and work function", "of": {"face": "(1 1 0)", "terminations": ["Zr, with Se at 0.32 Å, Se (out of Zr2Se2) at 0.69 Å and Zr2Se at 2.28 Å beneath it as cut", "Se, with Zr at 0.86 Å, Zr2Se (out of Zr2Se2) at 1.18 Å and Zr at 2.37 Å beneath it as cut"]}, "method": {"name": "r²SCAN on a slab", "program": "dft", "known_error": "In our r²SCAN tests, work functions were 0.2 eV too low on average and up to 0.7 (37 faces of 16 crystals), and five elements' mean surface energies within 21% of measurement; compounds' are untested."}, "notes": ["The surface stress is rough: in our test on one face of a metal, it went from 0.8 to 1.9 N/m with the mesh and the thickness.", "The cut isn't flat, but goes round some atoms.", "The cut breaks 25.8 Zr–Zr (3.20 to 3.76 Å) and 24.5 Zr–Se (2.74 to 3.40 Å) bonds per nm², for the two new faces together.", "The slab's two sides differ, so its energy and stress are their means, and any pair of numbers is in the order of the terminations.", "The slab is bare and stoichiometric. A learned potential (PET-OMat) chose its cut and starting positions, from which r²SCAN relaxed it, with its middle held. A reconstruction may have been missed, and no other thickness was tried."], "caution": "The crystal's structure or ground state is in some doubt; see the notes after the results.", "structure": {"cell": {"a": 12.695, "b": 15.857, "c": 3.624}, "sites": [["Zr", "4g", 0.0322, 0.1105, 0], ["Zr", "4g", 0.0843, 0.5805, 0], ["Zr", "4g", 0.3002, 0.7038, 0], ["Zr", "4g", 0.3509, 0.4767, 0], ["Zr", "4g", 0.378, 0.9236, 0], ["Zr", "4g", 0.4213, 0.247, 0], ["Se", "4g", 0.078, 0.293, 0], ["Se", "4g", 0.1833, 0.8491, 0], ["Se", "4g", 0.2534, 0.0801, 0]], "relaxed_in": "r²SCAN", "starting_structure": "a measured one from the Crystallography Open Database", "slab": {"atoms": 72, "thickness_A": 19.8, "surface_cell": {"a": 3.62, "b": 20.31, "gamma": 90.0}}}, "values": {"mean_surface_energy_J_per_m2": 1.4, "work_function_eV": [3.62, 3.7], "mean_tensile_surface_stress_averaged_over_directions_N_per_m": 1.1, "outer_atoms_move_out_from_slab_middle_A": [{"Zr": -0.38}, {"Se": -0.1}]}, "ground_state": {"method": "r²SCAN", "program": "dft", "energy_above_hull_meV_per_atom": 0, "magnetic_order": "none"}, "notes_on_the_results": {"notes": ["Another cut of this face gives 1.38 J/m², as the mean of its two sides.", "The remaining notes are on the crystal's structure and ground state.", "Learned potentials relaxed some other structures of this formula and put them higher, and DFT didn't calculate them, so one may still be lower."]}, "run_times": {"this_property": ["The learned potential PET-OMat, first guess at the structure, which DFT may not use (36 atoms): 7 s on 4 vCPUs (AMD EPYC).", "The learned potential PET-OMat, screening and relaxations of candidate slabs, 4 runs: from 39 s (at most 112 atoms, 1 face) to 4.1 min (at most 112 atoms, 11 faces) on 16 vCPUs, summing to 7.0 min.", "r²SCAN relaxation in a fixed cell, 5 runs (cell with vacuum): from 92 s (36 atoms, 30 k-points, 6 steps) to 7.5 min (72 atoms, 20 k-points, 8 steps) on 16 vCPUs (AMD EPYC), summing to 20 min.", "r²SCAN single point, 8 runs: from 64 s (36 atoms, 315 k-points) to 4.7 min (72 atoms, 45 k-points, cell with vacuum) on 16 vCPUs (AMD EPYC), summing to 19 min.", "Together these used 12 vCPU-hours.", "These runs were for 5 cuts of its faces together."]}}